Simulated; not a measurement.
{"formula": "Rb6I2Cl3", "space_group": "C2/m", "property": "electric field gradients and quadrupole couplings", "method": {"name": "r²SCAN+rVV10", "program": "dft", "known_error": "In our tests on 74 crystals, none a known magnet or with a U, 83 quadrupole couplings lay typically 10% from the measured ones, but small ones can be far off, and in four salts with nearly degenerate d orbitals Fe's Mössbauer splittings were mostly 1.6 to 3 times too large."}, "notes": ["The gradients are for atoms at rest. Vzz is the tensor's principal value of largest size. A coupling is the size of eQVzz/h, for the isotope's tabulated quadrupole moment Q (Stone, IAEA, INDC(NDS)-0833, 2021). A site's number counts its element's sites in the structure's order.", "Spin–orbit coupling is left out, which can move the gradients at and beside I. In our tests it moved some heavy elements' by next to nothing, and Bi's in Bi₂Se₃ by over half.", "The gradients are those of the magnetic state, whose order, uneven filling of the orbitals or slight distortion can give a site a gradient or an asymmetry that the structure's symmetry forbids. Where it makes a site's atoms differ, the largest is given. An NQR line leaves out the hyperfine field of that order, which would split it.", "The remaining notes are on the crystal's structure and ground state.", "Without a U, r²SCAN+rVV10 can turn an insulating oxide or halide with moments into a metal.", "r²SCAN+rVV10 can give a metal moments that are too large, or that the real one lacks, and can choose the wrong order."], "caution": "Some of these results are doubtful; see the notes after them.", "structure": {"cell": {"a": 8.416, "b": 14.568, "c": 8.465, "beta": 109.37}, "sites": [["Rb", "4i", 0.2678, 0, 0.2757], ["Rb", "8j", 0.2458, 0.1623, 0.7241], ["I", "4g", 0, 0.1664, 0], ["Cl", "2c", 0, 0, 0.5], ["Cl", "4h", 0, 0.3301, 0.5]], "relaxed_in": "r²SCAN+rVV10", "starting_structure": "a calculated one from the Alexandria database"}, "values": {"sites": {"Rb1": {"Vzz_1e21_V_per_m2": 1.94, "asymmetry": 0.34, "isotope": "87Rb", "quadrupole_coupling_size_MHz": 6.25, "highest_NQR_line_MHz": 3.19}, "Rb2": {"Vzz_1e21_V_per_m2": 1.88, "asymmetry": 0.29, "isotope": "87Rb", "quadrupole_coupling_size_MHz": 6.07, "highest_NQR_line_MHz": 3.07}, "I": {"Vzz_1e21_V_per_m2": 2.87, "asymmetry": 0.0, "isotope": "127I", "quadrupole_coupling_size_MHz": 47.7, "highest_NQR_line_MHz": 14.3}, "Cl1": {"Vzz_1e21_V_per_m2": -0.78, "asymmetry": 0.95, "Vzz_axis": "at 54° to its shortest bond (to Rb)", "isotope": "35Cl", "quadrupole_coupling_size_MHz": 1.54, "highest_NQR_line_MHz": 0.88}, "Cl2": {"Vzz_1e21_V_per_m2": -0.76, "asymmetry": 0.45, "Vzz_axis": "at 52° to its shortest bond (to Rb)", "isotope": "35Cl", "quadrupole_coupling_size_MHz": 1.51, "highest_NQR_line_MHz": 0.78}}}, "ground_state": {"method": "r²SCAN+rVV10", "program": "dft", "energy_above_hull_meV_per_atom": 48, "magnetic_order": "ferromagnetic", "kind_of_order_is_decided_in_this_method": false}, "notes_on_the_results": {"notes": ["By Löwdin's projections, Cl1's p orbital along the axis of Vzz holds 1.95 electrons, and the two across it 1.94 each on average; Cl2's p orbital along the axis of Vzz holds 1.95 electrons, and the two across it 1.94 each on average. These counts move charge from anions to cations, so they compare only between sites with like neighbours, and to about 0.03 electron. In our tests an imbalance of under 0.2 electron followed the gradient poorly.", "At Rb1, Rb2 and I, a coarser mesh of k-points may change the gradient by up to a quarter, or by 0.04 × 10²¹ V/m² where it is small.", "Where the asymmetry is near 1, Vzz's sign and axis say little.", "The remaining notes are on the crystal's structure and ground state.", "The magnetic order is undecided, since a rougher run with opposed spins, which are slight within the atomic spheres, ended near or below parallel spins and wasn't followed up."]}, "run_times": {"this_property": ["r²SCAN+rVV10 single point with electric field gradients, 2 runs (11 atoms, spin-polarised): 41 s (192 k-points) and 72 s (448 k-points) on 16 vCPUs (AMD EPYC).", "r²SCAN+rVV10 single point (11 atoms, 192 k-points, spin-polarised): 62 s on 16 vCPUs (AMD EPYC).", "Together these used 47 vCPU-minutes."]}}